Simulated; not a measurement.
{"property": "energy of a planar fault", "host": "GaP", "host_structure": "zinc-blende", "fault": "antiphase boundary on (1 1 0)", "series": ["The antiphase boundary on (1 1 0) in zinc-blende crystals", "Planar faults in zinc-blende GaP"], "definition": "The energy is the excess over the perfect crystal, for each unit of the fault's area. The two elements change places across the boundary, so that as built like atoms bond, as many of each. As it relaxed, its two sides moved 0.4 Å sideways from the ideal structure's.", "method": "r²SCAN, with plane waves and PAW, in a periodic cell of 60 atoms with no vacuum, and two boundaries in its 58 Å. The learned potential PET-MAD relaxed 4 shaken starts, and 4 in cells doubled in the plane. r²SCAN relaxed the ideal structure, the potential's lowest and a shake of the best, with the atoms and the cell's third vector free. No atom was added or removed. The plane waves faded out smoothly about a cutoff of 360 eV, with Gaussian smearing of 0.01 eV, and energies are taken to zero width. It was relaxed on 7×5×1 k-points, and its energy is on 12×9×1. The DFT code's search for lower electronic states ran on each final structure, and included magnetic ones. HSE06, PBEsol and LDA repeated it as single points on r²SCAN's structures, at 300, 300 and 300 eV. The structures were scaled by 0.998 for PBEsol and 0.989 for LDA, which brings the pure host to that functional's own volume. HSE06 took the coarser mesh, and its energies add r²SCAN's change from that to the finer one. TASK gave band edges alone. There is no spin–orbit coupling, and no vibration or temperature. Neighbours are listed out to 2.88 Å, or to 1.22 times the nearest one's distance if that is more.", "known_errors": "Boundaries of this sort haven't been checked against measurements. Cells half as long again moved 14 faults' energies by 1.2 mJ/m² (0.5%) on average, and at most by 9 (2.5%). A search with about three times the starts changed none of 19 boundaries drawn at random.", "fault_energy_mJ_per_m2": {"r2SCAN": 580, "HSE06": 590, "PBEsol": 501, "LDA": 500}, "agreement": "The methods agree on the sign. They span 90, or 17% of their mean size.", "band_edges": {"about": "These are one-electron levels of the repeated cell, with no exciton. Each shift is from the perfect crystal's edge, aligned by the atoms' potentials midway between faults, and a narrowing over the gap means that the bands overlap. r²SCAN looked for the edges at the crystal's valleys and along lines of the plane's zone, and the other functionals took its best k-points, which are in the cell's first two reciprocal vectors. A share is a level's within 4 Å of a fault's middle, where 27% of the atoms lie. A level that the fault binds weakly or repels depends on the faults' spacing. A shift away from the gap comes from the repetition, and a lone fault has none. Against 12 measured falls of an exciton's energy at stacking faults, HSE06's narrowing had a median error of 23% (0.03 eV). It was within 15% for six of seven faults in 4H-SiC and 78% too large for the (4,1) fault, and 31 to 52% too small in GaN, ZnO and GaAs. Other boundaries' levels weren't checked. Cells half as long again moved five narrowings by 0.02 eV (14%) on average, and more than doubled 3C-SiC's, which is polar.", "HSE06": {"perfect_gap_eV": 2.258, "narrowing_eV": 0.56, "last_filled_level": {"shift_eV": 0.434, "share_near_a_fault": 0.61, "k_in_the_plane": [0.0, 0.0]}, "first_empty_level": {"shift_eV": -0.126, "share_near_a_fault": 0.51, "k_in_the_plane": [0.5, 0.0]}}, "r2SCAN": {"perfect_gap_eV": 1.848, "narrowing_eV": 0.512, "last_filled_level": {"shift_eV": 0.409, "share_near_a_fault": 0.59, "k_in_the_plane": [0.0, 0.0]}, "first_empty_level": {"shift_eV": -0.103, "share_near_a_fault": 0.53, "k_in_the_plane": [0.5, 0.0]}}, "TASK": {"perfect_gap_eV": 2.381, "narrowing_eV": 0.578, "last_filled_level": {"shift_eV": 0.502, "share_near_a_fault": 0.64, "k_in_the_plane": [0.0, 0.0]}, "first_empty_level": {"shift_eV": -0.076, "share_near_a_fault": 0.48, "k_in_the_plane": [0.431, 0.0]}}, "agreement_on_the_narrowing": "The methods agree on the sign. They span 0.066, or 12% of their mean size."}, "at_the_fault_r2SCAN": {"energy_for_each_cell_of_the_plane_meV": 760.4, "area_of_that_cell_ang2": 21.02, "on_the_coarser_mesh_mJ_per_m2": 579, "expansion_along_the_normal_ang": 0.02, "nearest_inequivalent_atoms": [{"element": "Ga", "height_ang": -4.85, "neighbours_ang": "1 P at 2.347, 1 P at 2.354, 2 P at 2.361", "bader_charge_e": 0.92}, {"element": "P", "height_ang": -4.81, "neighbours_ang": "2 Ga at 2.361, 2 Ga at 2.371", "bader_charge_e": -0.92}, {"element": "P", "height_ang": -2.93, "neighbours_ang": "1 Ga at 2.347, 3 Ga at 2.356", "bader_charge_e": -0.92}, {"element": "Ga", "height_ang": -2.88, "neighbours_ang": "2 P at 2.357, 1 P at 2.373, 1 P at 2.398", "bader_charge_e": 0.92}, {"element": "P", "height_ang": -0.97, "neighbours_ang": "1 P at 2.218, 2 Ga at 2.388, 1 Ga at 2.398", "bader_charge_e": -0.63}, {"element": "Ga", "height_ang": -0.93, "neighbours_ang": "1 P at 2.354, 2 P at 2.388, 1 Ga at 2.413", "bader_charge_e": 0.64}]}, "starts_on_the_coarser_mesh_r2SCAN": [{"start": "the ideal structure", "atoms": 60, "energy_mJ_per_m2": 580, "sideways_move_from_the_ideal_ang": 0.41, "ended": "as the one given"}, {"start": "the potential's lowest", "atoms": 60, "energy_mJ_per_m2": 580, "sideways_move_from_the_ideal_ang": 0.42}, {"start": "a shake of the best", "atoms": 60, "energy_mJ_per_m2": 579, "sideways_move_from_the_ideal_ang": 0.41}], "perfect_crystal_r2SCAN": {"space_group": "F-43m (216)", "unstrained_cell_to_which_the_indices_refer": {"a_ang": 5.452, "b_ang": 5.452, "c_ang": 5.452, "alpha": 90.0, "beta": 90.0, "gamma": 90.0}, "bulk_modulus_at_fixed_shape_and_sites_GPa": 88, "unstrained_gap_eV": 1.85, "atoms": [{"element": "Ga", "neighbours_ang": "4 P at 2.361", "bader_charge_e": 0.92}, {"element": "P", "neighbours_ang": "4 Ga at 2.361", "bader_charge_e": -0.92}]}, "structure_r2SCAN": {"space_group": "Pmma (51)", "cell_ang": [[3.855, 0.0, 0.0], [0.0, 5.452, 0.0], [0.0, 0.0, 57.867]], "atoms_ang": ["Ga 1.928 2.932 0.941", "P 0.000 4.295 0.945", "Ga 0.000 0.205 2.875", "P 1.928 1.568 2.866", "Ga 1.928 2.931 4.791", "P 0.000 4.294 4.806", "Ga 0.000 0.206 6.739", "P 1.928 1.568 6.714", "Ga 1.928 2.932 8.633", "P 0.000 4.294 8.676", "Ga 0.000 0.223 10.606", "P 1.928 1.579 10.551", "Ga 1.928 2.816 12.554", "P 0.000 4.226 12.516", "P 0.000 -0.137 14.448", "Ga 1.928 1.273 14.410", "P 1.928 2.510 16.414", "Ga 0.000 3.866 16.359", "P 0.000 -0.205 18.288", "Ga 1.928 1.157 18.332", "P 1.928 2.521 20.251", "Ga 0.000 3.883 20.226", "P 0.000 -0.205 22.159", "Ga 1.928 1.158 22.174", "P 1.928 2.521 24.098", "Ga 0.000 3.884 24.089", "P 0.000 -0.206 26.020", "Ga 1.928 1.157 26.023", "P 1.928 2.520 27.949", "Ga 0.000 3.883 27.949", "P 0.000 -0.206 29.878", "Ga 1.928 1.157 29.875", "P 1.928 2.521 31.800", "Ga 0.000 3.884 31.809", "P 0.000 -0.205 33.739", "Ga 1.928 1.158 33.724", "P 1.928 2.521 35.647", "Ga 0.000 3.883 35.672", "P 0.000 -0.205 37.610", "Ga 1.928 1.157 37.566", "P 1.928 2.510 39.484", "Ga 0.000 3.866 39.540", "P 0.000 -0.137 41.450", "Ga 1.928 1.273 41.488", "Ga 1.928 2.816 43.344", "P 0.000 4.226 43.382", "Ga 0.000 0.223 45.292", "P 1.928 1.579 45.347", "Ga 1.928 2.932 47.265", "P 0.000 4.294 47.222", "Ga 0.000 0.206 49.159", "P 1.928 1.568 49.184", "Ga 1.928 2.931 51.107", "P 0.000 4.294 51.092", "Ga 0.000 0.205 53.023", "P 1.928 1.568 53.032", "Ga 1.928 2.932 54.957", "P 0.000 4.295 54.953", "Ga 0.000 0.206 56.883", "P 1.928 1.569 56.883"]}, "run_times": ["r²SCAN relaxation of the perfect crystal, in the DFT code (2 atoms): 7 s on 8 vCPUs (AMD EPYC).", "a search of a boundary's structures on the learned potential PET-MAD (60 atoms): 73 s on 16 vCPUs (AMD EPYC).", "r²SCAN relaxation of a fault, with single points of it and of the perfect crystal, in the DFT code (60 atoms): 436 s on 16 vCPUs (AMD EPYC).", "HSE06 single points on r²SCAN's structures, in the DFT code (60 atoms): 1,392 s on 16 vCPUs (Intel Xeon).", "PBEsol search for the perfect crystal's volume, in the DFT code (2 atoms): 5 s on 8 vCPUs (AMD EPYC).", "PBEsol single points on r²SCAN's structures, in the DFT code (60 atoms): 203 s on 16 vCPUs (Intel Xeon).", "LDA search for the perfect crystal's volume, in the DFT code (2 atoms): 5 s on 8 vCPUs (AMD EPYC).", "LDA single points on r²SCAN's structures, in the DFT code (60 atoms): 210 s on 16 vCPUs (Intel Xeon).", "TASK single points on r²SCAN's structures, in the DFT code (60 atoms): 295 s on 16 vCPUs (AMD EPYC)."]}